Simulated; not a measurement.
{"formula": "Zn2OSe", "space_group": "I-42d", "property": "Bader charges", "method": {"name": "r²SCAN, with Bader's analysis of the density", "program": "our DFT code", "known_error": "In our tests on over 100 crystals, our DFT code's and VASP's mean charges of an element differed by 0.01 e in the median, and by about 0.3 e at most, in perchlorates, where our DFT code's match a calculation with all the electrons."}, "notes": ["A Bader charge is not an oxidation state: in a salt it's usually smaller, and in an alloy it also counts how the atoms share the space.", "Our own script averages the atoms' charges, and gives any maximum of the density on a bond between two like atoms of a non-metal or metalloid to those atoms.", "The remaining notes are on the crystal's structure and ground state.", "The gap of an oxide of Zn, Cd, In or tetravalent Sn in r²SCAN is often half the real one."], "structure": {"cell": {"a": 5.092, "c": 10.129}, "sites": [["Zn", "8d", 0.176, 0.25, 0.125], ["O", "4a", 0, 0, 0], ["Se", "4b", 0, 0, 0.5]], "relaxed_in": "r²SCAN", "starting_structure": "a calculated one from the Alexandria database"}, "values": {"mean_charges_e": {"Zn": 1.06, "O": -1.26, "Se": -0.86}, "mean_basin_volumes_Å3": {"Zn": 12.3, "O": 13.6, "Se": 27.5}}, "ground_state": {"method": "r²SCAN", "program": "our DFT code", "energy_above_hull_meV_per_atom": 102, "magnetic_order": "none"}, "run_times": {"this_property": ["Our DFT code, r²SCAN single point with Bader charges (8 atoms, 288 k-points): 12 s on 4 vCPUs (AMD EPYC)."]}}